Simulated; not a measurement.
{"formula": "LiPtF6", "space_group": "R-3", "property": "magnetic ordering temperature, exchange couplings and magnons", "method": {"name": "r²SCAN linear response, with a classical Monte Carlo", "program": "The DFT code and UppASD 6.0.2"}, "notes": ["These values belong to the calculated collinear order, which may well not be the real one, and another order would have others.", "The spins are turned slightly, with all the electrons free to relax, and the energy is mapped on E = −Σ J e·e over pairs of unit vectors, so a positive J favours parallel spins.", "The Curie–Weiss temperature is much rougher than an ordering temperature, and can have the wrong sign where couplings compete.", "A coupling's neighbours are the number of such pairs that an atom of its first site has, on average.", "The values leave out spin–orbit coupling.", "The remaining notes are on the crystal's structure and ground state.", "The ground state's two gaps alone don't show whether spin–orbit coupling has inverted the bands.", "Without a U, r²SCAN can turn an insulating oxide or halide with moments into a metal.", "The magnetic orders were compared without spin–orbit coupling, which is strong on Pt, and can change which is lowest.", "r²SCAN can give a metal moments that are too large, or that the real one lacks, and can choose the wrong order."], "caution": "Some of these results are doubtful; see the notes after them.", "values": {"curie_temperature_K": 80, "mean_field_temperature_K": 104, "curie_weiss_temperature_K": 104, "model_keeps_the_order": true, "magnon_bandwidth_meV": 76, "spin_wave_stiffness_meV_Å2": 207, "exchange_stiffness_pJ_per_m": 0.86, "mean_spins_with_what_they_induce_μB": {"Pt": 1.0}, "chief_couplings": [{"pair": "Pt–Pt", "distance_Å": 4.96, "neighbours": 6, "J_meV": 2.1}, {"pair": "Pt–Pt", "distance_Å": 5.34, "neighbours": 6, "J_meV": 2.79}, {"pair": "Pt–Pt", "distance_Å": 7.29, "neighbours": 6, "J_meV": -0.21}, {"pair": "Pt–Pt", "distance_Å": 8.82, "neighbours": 6, "J_meV": -0.08}, {"pair": "Pt–Pt", "distance_Å": 8.82, "neighbours": 6, "J_meV": -0.04}, {"pair": "Pt–Pt", "distance_Å": 9.47, "neighbours": 6, "J_meV": -0.1}]}, "structure": {"cell": {"a": 4.962, "c": 13.533}, "sites": [["Li", "3a", 0, 0, 0], ["Pt", "3b", 0, 0, 0.5], ["F", "18f", 0.0128, 0.3665, 0.2483]], "relaxed_in": "r²SCAN", "starting_structure": "a calculated one from the Materials Project"}, "ground_state": {"method": "r²SCAN", "program": "dft", "energy_above_hull_meV_per_atom": 0, "magnetic_order": "ferromagnetic"}, "notes_on_the_results": {"notes": ["An oxide or a halide without a gap is often a false metal, whose couplings can be far from the real crystal's.", "In this calculation it is a metal.", "All of one atom's couplings add up to: Pt +26.9 meV. The model fades them out between 12 and 24 Å, and each sum is of the faded ones, though the chief couplings are given whole.", "In the model this order is stable against every small turn, so no spiral, canting or other order lies lower.", "Moments this small change their size as they turn, which the model leaves out, so the temperatures may be wrong by a factor of two or more.", "The magnons are from linear spin-wave theory without anisotropy. Their stiffness is the geometric mean of three principal values that run from 180 to 260 meV Å². The higher magnons would be broadened by the electrons' spin flips. The model holds these small moments at a fixed size, so its magnons may be far off.", "The response is on a k-mesh of 1,000 points, with a smearing of 0.1 eV.", "A metal's distant couplings converge slowly. In our test on 142 metals of up to 16 atoms, by the force theorem, a k-mesh 1.5 times as fine, with the couplings faded out by 36 Å, changed the mean-field temperature by a median 1%. It changed those stiffnesses and magnon speeds that we would give as values by a median 3%, and one in ten by over 14%, and it reversed the order's stability against small turns in 9 of the metals.", "The remaining notes are on the crystal's structure and ground state.", "The Pt ions lie on a symmetry axis and, by a rough count from the net moment, may have their d level partly filled. Uniform strains that split it led to no clearly lower state, but no run started from a Jahn–Teller distortion that alternates from ion to ion. So r²SCAN could have missed a gap that needs such a distortion, or an order of the orbitals or charges.", "Spin–orbit coupling takes the ground state's largest spin moment from 0.37 to 0.21 μB."]}, "run_times": {"this_property": ["r²SCAN single point (8 atoms, 196 k-points, spin-polarised, light settings): 10 s on 4 vCPUs (AMD EPYC).", "r²SCAN single point with exchange couplings (8 atoms, 10×10×10 k-mesh, spin-polarised): 11 min on 4 vCPUs (Intel Xeon).", "UppASD, classical Heisenberg Monte Carlo temperature scan with the model's ground state and spin waves (1 spin and 298 couplings per cell, supercells of some thousands of spins): 2.4 min on 2 vCPUs (AMD EPYC).", "Together these used 49 vCPU-minutes."]}}